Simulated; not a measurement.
{"formula": "Cr2ZrO8", "space_group": "Pmn2_1", "property": "lattice thermal conductivity", "of": {"temperature_K": 600}, "method": {"name": "the phonons' Boltzmann equation by relaxation times, with three-phonon and isotope scattering, and wave-like tunnelling between branches, on forces from r²SCAN", "program": "The DFT code and phono3py 4.13, with our own scripts for the force constants", "known_error": "In our tests near 300 K, some in PBEsol, crystals that were too anharmonic for this method or had imaginary modes came out at 0.3 to 4 times the measured value."}, "notes": ["The crystal is taken as perfectly ordered, and any mixing of its elements on one kind of site, as in a solid solution, would usually lower the conductivity, and greatly if their masses differ widely.", "An element's sites are numbered in the order in which the structure lists them.", "Wavevectors q are in the reciprocal axes of the conventional cell.", "The remaining notes are on the crystal's structure and ground state.", "In a chromate or an alkali metal's vanadate, the gap in r²SCAN can be too wide, as four were by 15 to 23% in our tests."], "caution": "Some of these results are doubtful; see the notes after them.", "values": {"conductivity_W_per_m_K": null}, "structure": {"cell": {"a": 5.68, "b": 7.622, "c": 8.814}, "sites": [["Cr", "2a", 0, 0.0369, 0], ["Cr", "2a", 0, 0.5852, 0.3233], ["Zr", "2a", 0, 0.2459, 0.6178], ["O", "2a", 0, 0.1021, 0.8203], ["O", "2a", 0, 0.1996, 0.1077], ["O", "2a", 0, 0.4018, 0.4266], ["O", "2a", 0, 0.7477, 0.4317], ["O", "4b", 0.2377, 0.9144, 0.0341], ["O", "4b", 0.2401, 0.5943, 0.2154]], "relaxed_in": "r²SCAN", "starting_structure": "a guess, made by putting other elements into another crystal's structure, and relaxing or resizing it with learned potentials"}, "ground_state": {"method": "r²SCAN", "program": "dft", "energy_above_hull_meV_per_atom": 0, "magnetic_order": "none"}, "notes_on_the_results": {"notes": ["The conductivity isn't settled, since the fitted force constants give imaginary phonons, among them one of 8i cm⁻¹ at q = (1/2, 0, 1/2) (in the Brillouin zone of Pmn2_1), with 75% of its kinetic energy on O (24% on O2 and 14% on O5) and 20% on Cr (12% on Cr1), which may be the fit's error or a real instability.", "With the imaginary modes simply left out, phono3py gives 0.93 W/(m K) at 600 K, as a mean over directions, with principal values from 0.82 to 1.0. That is by relaxation times and tunnelling, and without four-phonon scattering. It may be far off, and counts as no value. In our test in DFT, five real crystals with modes of up to 110i cm⁻¹ came out at 0.3 to 1.9 times their measured conductivities.", "A separate calculation of its harmonic spectrum, by frozen waves, found no imaginary mode at its own wavevectors."]}, "run_times": {"this_property": ["Drawing of randomly displaced supercells: 2 s on 4 vCPUs (AMD EPYC).", "r²SCAN single point, 66 runs: from 10 s (66 atoms, 4 k-points) to 56 s (110 atoms, 6 k-points) on 16 vCPUs, summing to 25 min.", "r²SCAN single point, 8 runs: from 37 s (66 atoms, 3 k-points) to 61 s (110 atoms, 1 k-point) on 4 vCPUs (Intel Xeon), summing to 5.7 min.", "r²SCAN DFPT permittivity and Born charges with their ground state (22 atoms, 54 k-points, further k-points of its own for the field's response): 27 s on 16 vCPUs (Intel Xeon).", "phono3py, harmonic phonons, after a fit of force constants to given forces (22 atoms, 315 q-points): 2.1 min on 16 vCPUs (AMD EPYC).", "phono3py, phonon Boltzmann transport by relaxation times with three-phonon scattering, after a fit of force constants to given forces (22 atoms, 315 q-points): 3.9 min on 16 vCPUs (AMD EPYC).", "Together these used 8.7 vCPU-hours."]}}